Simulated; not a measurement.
{"formula": "Mn5Si3", "space_group": "P6_3/mcm", "property": "Raman spectrum", "method": {"name": "harmonic modes at Γ, from force constants by displacements in r²SCAN", "program": "The DFT code, with our own scripts for the modes and their symmetries", "known_error": "In our tests on 8 metals, half of 23 measured Raman lines were met within 2.1%, but three were 13 to 15% off."}, "notes": ["Only a few kinds of bond are examined in naming a mode's motion, so it may also stretch others.", "The lines' areas aren't calculated.", "Scattering by magnons is left out.", "The k-points can move a metal's low modes far: in our tests a denser mesh raised one by half in one metal, and made a large imaginary one real in another.", "The remaining notes are on the crystal's structure and ground state.", "r²SCAN can give a metal moments that are too large, or that the real one lacks, and can choose the wrong order.", "r²SCAN's large moments on Mn made several metals' volumes over 5% too large in our tests."], "caution": "Some of these results are doubtful; see the notes after them.", "values": {"lines_allowed_by_symmetry": 10, "strongest_line_cm-1": null, "strongest_line_percent_of_area": null, "strongest_line_efficiency_1e-9_per_cm_per_sr": null, "total_efficiency_1e-9_per_cm_per_sr": null, "lines": [{"frequency_cm-1": 100, "symmetry": "E1g", "kinetic_energy_and_motion": "Mn 79%, Si 21%"}, {"frequency_cm-1": 161, "symmetry": "E2g", "kinetic_energy_and_motion": "Mn 93%"}, {"frequency_cm-1": 186, "symmetry": "A1g", "kinetic_energy_and_motion": "Mn 88%"}, {"frequency_cm-1": 201, "symmetry": "E1g", "kinetic_energy_and_motion": "Mn 77%, Si 23%"}, {"frequency_cm-1": 204, "symmetry": "E2g", "kinetic_energy_and_motion": "Mn 87%"}, {"frequency_cm-1": 248, "symmetry": "E2g", "kinetic_energy_and_motion": "Mn 95%"}, {"frequency_cm-1": 320, "symmetry": "E1g", "kinetic_energy_and_motion": "Si 56%, Mn 44%; stretches Mn–Si"}, {"frequency_cm-1": 371, "symmetry": "A1g", "kinetic_energy_and_motion": "Si 88%; stretches Mn–Si"}, {"frequency_cm-1": 386, "symmetry": "E2g", "kinetic_energy_and_motion": "Si 84%, Mn 16%; stretches Mn–Si"}, {"frequency_cm-1": 399, "symmetry": "E2g", "kinetic_energy_and_motion": "Si 90%; stretches Mn–Si"}], "optical_modes_by_where_symmetry_allows_them": {"Raman": "2A1g + 3E1g + 5E2g", "infrared": "2A2u + 4E1u", "neither Raman nor infrared": "3A2g + B1g + 3B1u + 2B2g + 2B2u + 3E2u"}}, "structure": {"cell": {"a": 6.961, "c": 4.822}, "sites": [["Mn", "4d", "1/3", "2/3", 0], ["Mn", "6g", 0.2429, 0, 0.25], ["Si", "6g", 0.5999, 0, 0.25]], "relaxed_in": "r²SCAN", "starting_structure": "a measured one from the Crystallography Open Database"}, "ground_state": {"method": "r²SCAN", "program": "dft", "energy_above_hull_meV_per_atom": 0, "magnetic_order": "ferromagnetic"}, "notes_on_the_results": {"notes": ["In r²SCAN the crystal has no gap, so any laser would be in resonance.", "A separate calculation of its harmonic spectrum, by frozen waves, found no imaginary mode at its own wavevectors."]}, "run_times": {"this_property": ["r²SCAN finite-difference Γ-point phonons with their ground state (16 atoms, 490 k-points, spin-polarised): 10 min on 16 vCPUs (AMD EPYC)."]}}